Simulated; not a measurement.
{"formula": "Nb6WMn", "space_group": "I4/mmm", "property": "magnetic ground state among collinear orders", "method": {"name": "r²SCAN", "program": "dft", "known_error": "On metals of V to Ni other than oxides and halides in our tests, it told rightly whether a magnet has a net moment or is an antiferromagnet in 82 of 96, made strong magnets' net moments 14% too large on average, and gave moments to 13 of 22 that have no magnetic order. Its competing phases and elements may have used any of our builds. Put on one zero, their energies agreed within 0.13 meV per atom in nine of ten, but about one magnetic run in fifty ended in another state."}, "notes": ["The moments are spins alone, and a site's is that within a sphere whose radius is about 0.4 of its atom's shortest bond.", "A label such as Nb1 counts that element's sites, in the structure's order.", "The values with spin–orbit coupling rest on a further run, with no atom moved and the spins started along c. All the others leave it out.", "Plain r²SCAN's moments in the antiferromagnetic metals that we tested were about right where the measured ones are large, but 1 to 2 μB too high where those are about 2 μB or less. Plain r²SCAN also gives moments, small or large, to many metals that have no magnetic order."], "caution": "Some of these results are doubtful; see the notes after them.", "values": {"magnetic_order": "antiferromagnetic", "kind_of_order_is_decided_in_this_method": true, "net_moment_μB_per_formula_unit": 0.0, "site_moments_μB": {"Nb1": [0.08, -0.08], "Mn": [3.02, -3.02]}, "with_spin_orbit": {"sizes_of_spin_moments_μB": {"Mn": 3.01}}, "without_it_on_the_same_k_points": {"sizes_of_spin_moments_μB": {"Mn": 3.01}}, "list_of_orders": [{"order": "the ground state's order (spins opposed in all of the Mn–Mn pairs at 4.59 Å and half at 7.28 Å)", "energy_meV_per_magnetic_atom": -29}, {"order": "parallel spins", "energy_meV_per_magnetic_atom": 0}, {"order": "spins opposed in none of the Mn–Mn pairs at 4.59 Å and all at 7.28 Å", "energy_meV_per_magnetic_atom": 2.2}, {"order": "spins opposed in half of the Mn–Mn pairs at 4.59 Å and half at 7.28 Å", "energy_meV_per_magnetic_atom": 44}]}, "structure": {"cell": {"a": 4.598, "c": 12.939}, "sites": [["Nb", "4e", 0, 0, 0.2513], ["Nb", "8g", 0, 0.5, 0.1221], ["W", "2a", 0, 0, 0], ["Mn", "2b", 0, 0, 0.5]], "relaxed_in": "r²SCAN", "starting_structure": "a calculated one from the Alexandria database"}, "ground_state": {"method": "r²SCAN", "program": "dft", "energy_above_hull_meV_per_atom": 53}, "notes_on_the_results": {"notes": ["By their coarse meshes of k-points, the list's energies can be several meV off.", "Spins are opposed in all of the Mn–Mn pairs at 4.60 Å and in none at 6.50 Å. The spins form alternating (110) layers, 3.3 Å apart.", "This is the lowest state found from four collinear starts. The list's distances and energies, per Mn, are from rougher runs with fewer k-points, on the structure relaxed from parallel spins. With the two compared states relaxed and with the full k-points, this state lies 26 meV per Mn below parallel spins."]}}